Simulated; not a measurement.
{"formula": "TiNi6Ge", "space_group": "P4/mmm", "property": "plasma frequency and Fermi velocity", "method": {"name": "r²SCAN", "program": "The DFT code and BoltzTraP2 26.3.1", "known_error": "In our tests on 28 metals, its plasma frequencies missed the measured ones by 13% in the median and were mostly too high, most of all in the magnets Fe and FeSn, at 1.7 and 2.6 times the measured."}, "notes": ["BoltzTraP2 interpolated the bands from 525 irreducible k-points. The sums over the Fermi surface are at 300 K, without spin–orbit coupling. The plasma frequency is Drude's, unscreened. All electrons are taken to have one mean free path λ, which isn't calculated. Correlations that make electrons heavier are left out."], "values": {"plasma_frequency_eV": 2.25, "rms_fermi_velocity_1e5_m_per_s": 2.75, "resistivity_times_mean_free_path_1e-16_ohm_m2": 30.2, "lowest_plasma_frequency_eV": 2.19, "highest_plasma_frequency_eV": 2.37, "resistivity_times_mean_free_path_along_best_axis_1e-16_ohm_m2": 27.6, "resistivity_times_mean_free_path_along_worst_axis_1e-16_ohm_m2": 31.6}, "structure": {"cell": {"a": 5.02, "c": 3.555}, "sites": [["Ti", "1a", 0, 0, 0], ["Ni", "2f", 0, 0.5, 0], ["Ni", "4k", 0.2501, 0.2501, 0.5], ["Ge", "1c", 0.5, 0.5, 0]], "relaxed_in": "r²SCAN", "starting_structure": "a calculated one from the Alexandria database"}, "ground_state": {"method": "r²SCAN", "program": "dft", "energy_above_hull_meV_per_atom": 20, "magnetic_order": "none"}, "notes_on_the_results": {"notes": ["The plasma frequency is 2.19 eV in the ab plane and 2.37 along c, with a root mean square of 2.25. On their own k-mesh, these sums have 0.29 states per eV and atom at the Fermi level.", "The resistivity times λ is 31.6 × 10⁻¹⁶ Ω m² in the ab plane and 27.6 along c, with a harmonic mean of 30.2."]}, "run_times": {"this_property": ["r²SCAN single point with band energies, 2 runs (8 atoms, 504 k-points): 12 s (bands at 90 k-points) and 16 s (bands at 231 k-points) on 4 vCPUs (AMD EPYC).", "r²SCAN single point with band energies, 3 runs (8 atoms, 504 k-points): from 8 s to 11 s (both of those: bands at 320 k-points) on 16 vCPUs (AMD EPYC), summing to 28 s.", "BoltzTraP2, band interpolation and Boltzmann transport, 3 runs (8 atoms, 7 bands): from 3 s (90 irreducible k-points) to 5 s (525 irreducible k-points) on 4 vCPUs (Intel Xeon), summing to 12 s.", "Together these used 10 vCPU-minutes."]}}